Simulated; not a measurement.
{"material": "amorphous Si₆₀Al₄₀ oxynitride with 16% N", "family": "silicate glasses and oxynitrides", "design": {"base": "Al", "second": "Si", "second_percent": 60, "third": null, "third_percent": 0, "fourth": null, "fourth_percent": 0, "nitrogen": 16}, "nominal_atomic_percent": {"Al": 15.0, "N": 10.0, "O": 52.5, "Si": 22.5}, "method": "One cell of this glass, which learned potentials quenched from the melt and DFT then relaxed. One cell's values scatter about the glass's. Springs kept the hot anions from pairing. So fast a quench leaves more disorder than a real glass has, and the composition may really crystallise or unmix. VASP then calculated the cells in r²SCAN+rVV10 at one k-point, without spin. A cell counts as relaxed if no force is over 0.15 eV/Å. A learned potential proposes how the ions follow a strain or a field, and directions in which it slides are pinned. That can leave one cell's modulus a fifth too high. The moduli are Voigt's averages, an upper bound. Neighbours are counted within 1.32 times the cation's usual distance to its three nearest anions, and their means are over the cations. The mean bond length averages each kind of bond's median. The formation energy is from the elements' crystals and molecules, whose runs had their own cutoff and k-meshes, with no correction. The electrons' responses are plain r²SCAN's. The spectrum is of independent electrons on a finer mesh, with the empty bands raised by HSE06's shift. Tauc's line is fitted where α is 30,000 to 200,000 per cm, and no gap is given where it ends well below the cells' lowest transitions. The index is at 633 nm, from ε∞ in a finite field, with that spectrum's dispersion.", "check_against_measurements": {"summary": "Against measurements on dense films and bulk glasses of oxides and oxynitrides, this method's mean error, and its root-mean-square error in a change, were: density 1% low and 5% (45 cases); Young's modulus 18% low and 21% (29 cases); index 1% high and 3% (34 cases); dielectric constant κ 3% low and 37% (76 cases); Tauc gap 13% low and 23% (31 cases, and 1 with no value). Over amorphous materials of all sorts, they were 1% high and 2% for 50 bond lengths, and 1% high and 13% for 53 coordination numbers. No formation energy or thermal conductivity was compared.", "properties": {"density": {"bar": "met", "least_change_taken_as_resolved": "12%"}, "Young's modulus": {"bar": "missed, with an error in a change of 21% (23% among films), against a bar of 11% and 64% for predicting no change", "least_change_taken_as_resolved": "26%"}, "refractive index": {"bar": "missed, with an error in a change of 4.1% among films, against a bar of 3.5% and 19% for predicting no change", "least_change_taken_as_resolved": "7%"}, "dielectric constant κ": {"bar": "missed, with an error in a change of 37% (45% among films), against a bar of 15% and 90% for predicting no change", "least_change_taken_as_resolved": "57%"}, "Tauc gap": {"bar": "missed, with an error in a change of 23%, against a bar of 9% and 39% for predicting no change", "least_change_taken_as_resolved": "26%"}, "mean bond length": {"bar": "missed, with an error in a change of 2.7% among films, against a bar of 2% and 22% for predicting no change", "least_change_taken_as_resolved": "4%"}, "mean coordination number": {"bar": "missed, with an error in a change of 13% (15% among films), against a bar of 10% and 69% for predicting no change", "least_change_taken_as_resolved": "17%"}}}, "atoms_in_the_cell": {"Al": 16, "N": 10, "O": 55, "Si": 23}, "density_g_per_cm3": 2.974, "youngs_modulus_gpa": 141.863, "mean_coordination": 4.231, "mean_bond_length_angstrom": 1.729, "formation_energy_ev_per_atom": -2.695, "bulk_modulus_gpa": 98.359, "shear_modulus_gpa": 56.312, "failures": [], "structure_from_the_learned_potential": {"cubic_cell_side_angstrom": 10.565, "positions_angstrom": {"Al": [[3.023, 3.212, 10.239], [8.195, 2.011, 9.676], [0.338, 2.176, 8.977], [5.477, 6.179, 4.432], [9.261, 5.501, 2.231], [4.177, 3.423, 2.952], [0.778, 7.376, 3.414], [5.111, 0.287, 2.983], [7.598, 1.095, 6.876], [5.289, 5.459, 9.083], [2.877, 9.439, 0.991], [6.096, 5.361, 1.615], [1.253, 10.005, 4.406], [3.928, 8.557, 4.727], [5.294, 8.222, 10.47], [1.311, 2.687, 4.618]], "N": [[4.537, 2.479, 6.525], [8.978, 10.463, 1.686], [3.167, 4.842, 6.81], [6.239, 6.243, 10.496], [9.847, 6.227, 3.846], [1.724, 1.095, 3.884], [4.869, 7.161, 6.04], [1.771, 6.576, 2.089], [1.368, 0.149, 1.266], [0.941, 9.555, 6.118]], "O": [[4.259, 9.798, 10.429], [6.654, 8.899, 1.192], [0.456, 0.794, 8.031], [5.708, 3.416, 1.984], [3.573, 10.542, 2.263], [7.941, 8.802, 3.522], [7.683, 4.668, 2.319], [0.463, 6.571, 10.198], [4.795, 1.697, 3.989], [9.366, 0.428, 4.311], [2.171, 8.43, 10.366], [1.272, 3.016, 6.328], [5.396, 9.142, 3.566], [10.0, 1.44, 10.32], [3.92, 10.243, 5.407], [10.543, 4.682, 1.367], [6.306, 6.759, 2.869], [2.183, 7.228, 6.614], [8.14, 10.319, 7.827], [3.065, 1.487, 10.061], [7.404, 8.06, 7.013], [8.283, 8.028, 9.429], [8.641, 5.496, 9.125], [7.804, 2.846, 0.563], [6.285, 5.569, 7.651], [10.262, 3.011, 4.069], [5.952, 8.792, 8.953], [0.674, 8.517, 8.259], [5.024, 0.934, 8.541], [2.996, 2.564, 1.843], [4.715, 3.646, 9.176], [6.309, 0.554, 5.871], [4.278, 5.231, 2.041], [5.113, 4.48, 4.663], [8.947, 4.938, 6.456], [2.807, 10.157, 8.188], [1.798, 3.198, 8.802], [2.41, 4.758, 0.168], [7.853, 2.33, 3.37], [10.279, 9.263, 10.4], [3.979, 6.577, 8.649], [9.451, 3.141, 8.591], [9.973, 7.247, 6.208], [8.598, 2.151, 5.974], [7.453, 0.429, 10.103], [7.285, 6.347, 5.26], [4.107, 7.835, 1.325], [10.556, 9.009, 3.399], [0.492, 5.116, 7.817], [2.217, 8.524, 4.055], [2.92, 3.576, 4.355], [8.657, 6.693, 1.067], [6.397, 0.728, 1.955], [3.951, 6.912, 3.798], [6.974, 2.371, 8.17]], "Si": [[7.411, 10.479, 1.015], [3.571, 6.507, 7.081], [9.039, 2.054, 4.451], [3.777, 0.283, 9.293], [0.716, 8.122, 9.902], [8.008, 6.604, 10.168], [3.945, 3.847, 5.654], [6.472, 6.83, 6.677], [9.066, 6.15, 5.339], [0.741, 7.977, 6.664], [7.446, 8.967, 8.375], [9.462, 4.703, 7.986], [10.371, 0.087, 0.658], [1.166, 5.586, 0.786], [3.444, 6.64, 2.255], [2.299, 1.108, 2.313], [5.316, 2.455, 8.109], [6.603, 8.348, 2.773], [9.166, 9.827, 3.232], [1.703, 4.105, 7.402], [7.309, 3.056, 2.057], [1.303, 10.129, 7.629], [4.829, 1.031, 5.541]]}}, "structure_relaxed_by_dft": {"cubic_cell_side_angstrom": 10.541, "positions_angstrom": {"Al": [[3.021, 3.186, 10.255], [8.179, 2.002, 9.65], [0.341, 2.175, 8.977], [5.474, 6.167, 4.425], [9.243, 5.472, 2.218], [4.164, 3.426, 2.94], [0.766, 7.358, 3.409], [5.089, 0.287, 2.978], [7.591, 1.104, 6.857], [5.27, 5.439, 9.069], [2.875, 9.412, 0.986], [6.079, 5.338, 1.616], [1.254, 9.986, 4.393], [3.915, 8.532, 4.723], [5.281, 8.192, 10.438], [1.305, 2.692, 4.61]], "N": [[4.522, 2.475, 6.516], [8.952, 10.438, 1.692], [3.16, 4.838, 6.796], [6.227, 6.235, 10.477], [9.823, 6.207, 3.825], [1.715, 1.103, 3.868], [4.858, 7.161, 6.035], [1.76, 6.551, 2.09], [1.365, 0.145, 1.251], [0.924, 9.542, 6.103]], "O": [[4.263, 9.766, 10.404], [6.637, 8.871, 1.184], [0.487, 0.793, 8.043], [5.689, 3.4, 1.97], [3.56, 10.526, 2.245], [7.905, 8.798, 3.531], [7.664, 4.651, 2.316], [0.467, 6.541, 10.165], [4.773, 1.703, 3.976], [9.343, 0.439, 4.323], [2.171, 8.412, 10.331], [1.281, 3.0, 6.324], [5.368, 9.119, 3.554], [9.965, 1.432, 10.299], [3.916, 10.219, 5.394], [10.517, 4.643, 1.347], [6.292, 6.739, 2.861], [2.178, 7.218, 6.586], [8.138, 10.304, 7.803], [3.058, 1.468, 10.016], [7.412, 8.042, 6.986], [8.269, 8.009, 9.405], [8.613, 5.481, 9.103], [7.788, 2.838, 0.56], [6.262, 5.555, 7.636], [10.234, 3.028, 4.054], [5.936, 8.755, 8.913], [0.67, 8.497, 8.239], [5.034, 0.92, 8.512], [2.987, 2.571, 1.807], [4.708, 3.634, 9.169], [6.311, 0.566, 5.839], [4.271, 5.214, 2.048], [5.103, 4.469, 4.647], [8.911, 4.932, 6.436], [2.827, 10.102, 8.148], [1.788, 3.208, 8.812], [2.433, 4.755, 0.175], [7.815, 2.32, 3.38], [10.246, 9.229, 10.381], [3.965, 6.568, 8.642], [9.431, 3.131, 8.572], [9.943, 7.234, 6.187], [8.588, 2.178, 5.977], [7.433, 0.419, 10.069], [7.257, 6.336, 5.24], [4.1, 7.813, 1.32], [10.525, 8.988, 3.405], [0.487, 5.115, 7.791], [2.212, 8.507, 4.04], [2.904, 3.577, 4.337], [8.651, 6.678, 1.068], [6.375, 0.726, 1.947], [3.942, 6.894, 3.796], [6.965, 2.37, 8.155]], "Si": [[7.388, 10.449, 1.009], [3.564, 6.503, 7.07], [9.014, 2.066, 4.45], [3.785, 0.266, 9.258], [0.713, 8.095, 9.876], [7.988, 6.589, 10.149], [3.932, 3.843, 5.64], [6.454, 6.824, 6.671], [9.037, 6.139, 5.314], [0.734, 7.962, 6.644], [7.437, 8.953, 8.352], [9.434, 4.69, 7.963], [10.338, 0.08, 0.662], [1.171, 5.56, 0.782], [3.432, 6.623, 2.255], [2.282, 1.112, 2.297], [5.306, 2.45, 8.094], [6.58, 8.329, 2.766], [9.138, 9.814, 3.242], [1.704, 4.098, 7.397], [7.287, 3.037, 2.053], [1.312, 10.102, 7.609], [4.821, 1.036, 5.532]]}}, "run_times": ["melt and quench on the learned potential PET-MAD-S 1.6 (with VASP's single points, to correct its pressure), 6 runs (96 to 104 atoms): 4,026 to 6,298 s each on 4 vCPUs (AMD EPYC, Intel Xeon).", "r²SCAN+rVV10 relaxation in VASP, 6 runs (96 to 104 atoms): 222 to 631 s each on 16 vCPUs (AMD EPYC, Intel Xeon).", "r²SCAN response to a field in VASP, 4 runs (96 to 104 atoms): 626 to 1,413 s each on 16 vCPUs (AMD EPYC, Intel Xeon).", "r²SCAN+rVV10 force constants in VASP, 4 runs (96 to 104 atoms): 410 to 995 s each on 16 vCPUs (AMD EPYC).", "r²SCAN+rVV10 elastic constants in VASP, 6 runs (96 to 104 atoms): 645 to 1,314 s each on 16 vCPUs (AMD EPYC).", "HSE06 levels in VASP, 4 runs (96 to 104 atoms): 70 to 163 s each on 16 vCPUs (AMD EPYC, Intel Xeon).", "r²SCAN optical spectrum in VASP, 4 runs (96 to 104 atoms): 363 to 518 s each on 16 vCPUs (AMD EPYC)."]}